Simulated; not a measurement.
{"formula": "Hf2FePt", "space_group": "P4/mmm", "property": "magnetic ground state among collinear orders", "method": {"name": "r²SCAN", "program": "dft", "known_error": "On metals of V to Ni other than oxides and halides in our tests, it told rightly whether a magnet has a net moment or is an antiferromagnet in 82 of 96, made strong magnets' net moments 14% too large on average, and gave moments to 13 of 22 that have no magnetic order. Its competing phases and elements may have used any of our builds. Put on one zero, their energies agreed within 0.13 meV per atom in nine of ten, but about one magnetic run in fifty ended in another state."}, "notes": ["The moments are spins alone, and a site's is that within a sphere whose radius is about 0.4 of its atom's shortest bond.", "The values with spin–orbit coupling rest on a further run, with no atom moved and the spins started along c. All the others leave it out.", "The polarisation is averaged over about 0.1 eV.", "Moments that are too large can reverse the polarisation's sign, as they do in iron.", "r²SCAN puts the magnetic metals Cr, Fe and Co too low in energy beside many of their compounds, so one that has been made can seem unstable, most of all where that element is among its competing phases.", "In our tests r²SCAN made most magnetic metals' net moments too large, a few by over half. A weak moment can be several times too large, and even a large one may not be real."], "caution": "Some of these results are doubtful; see the notes after them.", "values": {"magnetic_order": "ferromagnetic", "kind_of_order_is_decided_in_this_method": true, "net_moment_μB_per_formula_unit": 1.07, "magnetisation_T": 0.18, "site_moments_μB": {"Hf": -0.2, "Fe": 1.8, "Pt": 0.06}, "spin_polarisation_at_fermi_level_percent": 20, "with_spin_orbit": {"sizes_of_spin_moments_μB": {"Hf": 0.19, "Fe": 1.8}, "net_spin_moment_μB_per_formula_unit": 1.06}, "without_it_on_the_same_k_points": {"sizes_of_spin_moments_μB": {"Hf": 0.2, "Fe": 1.8}, "net_spin_moment_μB_per_formula_unit": 1.06}, "list_of_orders": [{"order": "parallel spins", "energy_meV_per_magnetic_atom": 0}, {"order": "spins opposed in none of the Fe–Fe pairs at 3.25 Å and half at 6.44 Å", "energy_meV_per_magnetic_atom": 17.8}, {"order": "spins opposed in none of the Fe–Fe pairs at 3.25 Å and all at 6.44 Å", "energy_meV_per_magnetic_atom": 47}, {"order": "spins opposed in half of the Fe–Fe pairs at 3.25 Å and none at 6.44 Å", "energy_meV_per_magnetic_atom": 112}, {"order": "spins opposed in all of the Fe–Fe pairs at 3.25 Å and none at 6.44 Å", "energy_meV_per_magnetic_atom": 192}]}, "structure": {"cell": {"a": 3.264, "c": 6.405}, "sites": [["Hf", "2g", 0, 0, 0.2379], ["Fe", "1c", 0.5, 0.5, 0], ["Pt", "1d", 0.5, 0.5, 0.5]], "relaxed_in": "r²SCAN", "starting_structure": "a calculated one from the Alexandria database"}, "ground_state": {"method": "r²SCAN", "program": "dft", "energy_above_hull_meV_per_atom": 86}, "notes_on_the_results": {"notes": ["By their coarse meshes of k-points, the list's energies can be several meV off.", "This is the lowest state found from 12 collinear starts. The list's distances and energies, per Fe, are from rougher runs with fewer k-points, on the structure relaxed from parallel spins. With the two compared states relaxed and with the full k-points, the best other state of short period (spins opposed in none of the pairs at 3.25 Å and all at 6.44 Å) lies 28 meV per Fe higher. An order that turns over less often, as with two layers up and two down, or unevenly, as with one spin in four, lies closer to parallel spins, at +16.4 meV per Fe with the full k-points, but isn't counted as the best other state. The list leaves out further states, from +157 up.", "The best other state, which lay at +47 meV per Fe in the rougher runs, has relaxed into a structure that differs from the ground state's by a strain of up to 2.9%. A start with parallel spins that is relaxed from there reaches no clearly lower form."]}}